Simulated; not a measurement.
{"formula": "C21H14BrNO", "space_group": "P-1", "property": "Bader charges", "method": {"name": "r²SCAN+rVV10, with Bader's analysis of the density", "program": "our DFT code", "known_error": "In our tests on over 100 crystals, our DFT code's and VASP's mean charges of an element differed by 0.01 e in the median, and by about 0.3 e at most, in perchlorates, where our DFT code's match a calculation with all the electrons."}, "notes": ["Sites are numbered by element in the order of the structure's list, and are given only where an element's atoms differ by 0.05 e or more.", "A Bader charge is not an oxidation state: in a salt it's usually smaller, and in an alloy it also counts how the atoms share the space.", "Our own script averages the atoms' charges, and gives any maximum of the density on a bond between two like atoms of a non-metal or metalloid to those atoms."], "caution": "The crystal's structure or ground state is in some doubt; see the notes after the results.", "values": {"mean_charges_e": {"C": 0.09, "H": 0.06, "O": -1.19, "N": -1.34, "Br": -0.08}, "charges_of_unlike_sites_e": {"C1": -0.02, "C2": 0.02, "C3": -0.02, "C4": 0.02, "C5": 0.01, "C6": -0.13, "C7": 0.47, "C8": 0.04, "C9": 0.87, "C10": 0.49, "C11": 0.12, "C12": 0.0, "C13": 0.02, "C14": 0.03, "C15": -0.01, "C16": 0.02, "C17": -0.01, "C18": -0.04, "C19": -0.03, "C20": -0.03, "C21": -0.03, "H1": 0.09, "H2": 0.08, "H3": 0.11, "H4": 0.07, "H5": 0.09, "H6": 0.04, "H7": 0.02, "H8": 0.09, "H9": 0.05, "H10": 0.01, "H11": 0.05, "H12": 0.06, "H13": 0.03, "H14": 0.04}, "mean_basin_volumes_Å3": {"C": 10.3, "H": 6.5, "O": 12.3, "N": 22.0, "Br": 36.3}}, "structure": {"cell": {"a": 7.223, "b": 9.257, "c": 12.693, "alpha": 95.81, "beta": 98.66, "gamma": 112.07}, "sites": [["C", "2i", 0.0021, 0.3946, 0.2929], ["C", "2i", 0.0165, 0.1316, 0.3757], ["C", "2i", 0.0637, 0.8835, 0.733], ["C", "2i", 0.071, 0.7519, 0.7759], ["C", "2i", 0.0858, 0.4113, 0.4013], ["C", "2i", 0.0914, 0.2788, 0.4415], ["C", "2i", 0.1539, 0.7647, 0.8899], ["C", "2i", 0.204, 0.8885, 0.9711], ["C", "2i", 0.2172, 0.3564, 0.9281], ["C", "2i", 0.2466, 0.6132, 0.0122], ["C", "2i", 0.2619, 0.4704, 0.019], ["C", "2i", 0.2817, 0.8779, 0.079], ["C", "2i", 0.298, 0.7388, 0.0996], ["C", "2i", 0.318, 0.8183, 0.295], ["C", "2i", 0.349, 0.0121, 0.1679], ["C", "2i", 0.3769, 0.7224, 0.2119], ["C", "2i", 0.376, 0.985, 0.2754], ["C", "2i", 0.396, 0.1673, 0.1493], ["C", "2i", 0.4493, 0.112, 0.3601], ["C", "2i", 0.4715, 0.2932, 0.2351], ["C", "2i", 0.4976, 0.2656, 0.3407], ["H", "2i", 0.0082, 0.5037, 0.7385], ["H", "2i", 0.0222, 0.0293, 0.408], ["H", "2i", 0.1196, 0.9992, 0.7831], ["H", "2i", 0.1434, 0.5254, 0.4534], ["H", "2i", 0.1802, 0.9926, 0.9528], ["H", "2i", 0.1521, 0.7652, 0.289], ["H", "2i", 0.3175, 0.5986, 0.2219], ["H", "2i", 0.3142, 0.4452, 0.0964], ["H", "2i", 0.3807, 0.1904, 0.067], ["H", "2i", 0.3898, 0.8166, 0.3768], ["H", "2i", 0.4451, 0.6361, 0.5925], ["H", "2i", 0.4567, 0.2376, 0.7754], ["H", "2i", 0.4674, 0.0898, 0.4426], ["H", "2i", 0.4835, 0.5862, 0.78], ["O", "2i", 0.1786, 0.6317, 0.9107], ["N", "2i", 0.1814, 0.2597, 0.8528], ["Br", "2i", 0.2038, 0.2976, 0.5902]], "relaxed_in": "r²SCAN+rVV10", "starting_structure": "a measured one from the Crystallography Open Database"}, "ground_state": {"method": "r²SCAN+rVV10", "program": "our DFT code", "energy_above_hull_meV_per_atom": 256, "magnetic_order": "none"}, "notes_on_the_results": {"notes": ["The remaining notes are on the crystal's structure and ground state.", "In our tests on crystals of molecules, so narrow a gap in r²SCAN+rVV10 was typically 25 to 40% narrower than HSE06's, which may itself be too narrow."]}, "run_times": {"this_property": ["Our DFT code, r²SCAN+rVV10 single point with Bader charges (76 atoms, 60 k-points): 94 s on 16 vCPUs (Intel Xeon)."]}}